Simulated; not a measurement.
{"formula": "Na3Li3Fe2F12", "space_group": "Ia-3d", "property": "dielectric response", "method": {"name": "r²SCAN+U (U = 2.5 eV on Fe) finite displacements for the vibrations and the Born charges, by forces and Berry phases, and HSE06 perturbation theory for the electronic permittivity, at 0 K, in its magnetic order and averaged over that order's domains", "program": "dft", "known_error": "In our tests of this method on magnetic insulators in which HSE06 gave a value, most of them with a U, the electronic permittivity was typically 5% from the measured one (12 crystals, whose mean errors reached 10%), and the static one typically 7% (15, many measured at room temperature, whose mean errors reached 21%)."}, "notes": ["Perturbation theory here doesn't take r²SCAN with spin, so the electronic permittivity is HSE06's, on the same structure.", "The indices and the reflectance, at normal incidence, hold well below the gap and above the vibrations, and the polarisability is by Clausius and Mossotti's relation.", "Tensors have x along a and y in the plane of a and b, and a Born tensor is that of the atom at its site's listed position, with a row for each direction of the field.", "The listed frequencies are harmonic, at Γ and transverse, with each degenerate set given once. Stability away from Γ wasn't calculated.", "The remaining notes are on the crystal's structure and ground state.", "In our tests on five chlorides and bromides, the gap in r²SCAN with a U was up to 1.5 eV too narrow. We have tested no fluoride, whose gap may be several eV too narrow.", "r²SCAN+U can choose the wrong magnetic order, or give one to a crystal that really has none."], "caution": "The crystal's structure or ground state is in some doubt; see the notes after the results.", "values": {"static_permittivity": 6.13, "electronic_permittivity": 2.03, "ionic_permittivity": 4.1, "refractive_index": 1.42, "principal_refractive_indices": [1.423, 1.423, 1.423], "birefringence": 0.0, "reflectance_below_the_gap": 0.031, "electronic_polarisability_Å3_per_formula_unit": 14.2, "static_permittivity_tensor": [[6.13, 0, 0], [0, 6.13, 0], [0, 0, 6.13]], "electronic_permittivity_tensor": [[2.03, 0, 0], [0, 2.03, 0], [0, 0, 2.03]], "born_charges_e": [{"site": "Na", "mean": 1.08, "tensor": [[0.98, 0, 0], [0, 1.12, -0.02], [0, -0.02, 1.12]]}, {"site": "Li", "mean": 1.07, "tensor": [[1.08, 0, 0], [0, 1.07, -0.11], [0, 0.11, 1.07]]}, {"site": "Fe", "mean": 3.11, "tensor": [[3.11, 0.05, 0.11], [0.11, 3.11, 0.05], [0.05, 0.11, 3.11]]}, {"site": "F", "mean": -1.06, "tensor": [[-0.83, -0.03, -0.16], [-0.02, -0.85, -0.21], [-0.19, -0.17, -1.48]]}], "infrared_active_frequencies_cm-1": [70, 78, 133, 152, 163, 176, 199, 215, 247, 252, 260, 433, 452, 480, 481, 498, 548], "permittivity_that_each_adds": [0.0, 0.11, 0.52, 0.5, 0.29, 0.03, 0.69, 0.0, 0.01, 0.12, 0.68, 0.03, 0.09, 0.69, 0.13, 0.12, 0.08], "other_optical_frequencies_cm-1": [67, 83, 101, 103, 105, 109, 111, 112, 129, 130, 133, 133, 135, 135, 138, 140, 147, 147, 152, 159, 164, 168, 172, 178, 182, 185, 193, 199, 199, 206, 207, 209, 210, 217, 236, 245, 246, 247, 247, 256, 259, 263, 265, 268, 273, 282, 285, 288, 302, 316, 318, 324, 356, 369, 382, 388, 403, 444, 452, 457, 458, 462, 466, 472, 483, 485, 485, 508, 512, 519, 525, 530, 537, 547, 558, 561, 576, 591, 609, 620], "highest_polar_longitudinal_frequency_cm-1": 630}, "structure": {"cell": {"a": 12.309}, "sites": [["Na", "24c", 0.125, 0, 0.25], ["Li", "24d", 0.375, 0, 0.25], ["Fe", "16a", 0, 0, 0], ["F", "96h", 0.0303, 0.0505, 0.6464]], "relaxed_in": "r²SCAN+U (U = 2.5 eV on Fe)", "starting_structure": "a measured one from the Crystallography Open Database"}, "ground_state": {"method": "r²SCAN+U", "program": "dft", "energy_above_hull_meV_per_atom": 0, "magnetic_order": "antiferromagnetic", "kind_of_order_is_decided_in_this_method": false}, "notes_on_the_results": {"notes": ["Of the 4.10 that the ions add to the mean permittivity, 0.69 comes from the vibration at 199 cm⁻¹ (kinetic energy 76% F and 19% Na), 0.69 from that at 480 cm⁻¹ (58% Li and 39% F) and 0.68 from that at 260 cm⁻¹ (73% F and 22% Fe). The lowest vibration that adds 0.1 or more is at 78 cm⁻¹ (64% F and 28% Fe), and adds 0.11. The polar vibrations' mean frequency, weighted by what each adds and taken over inverse squares, is 188 cm⁻¹.", "The lowest optical vibration's kinetic energy is 62% F and 29% Fe, and the highest one's 53% Li and 46% F.", "The structure's symmetry forbids piezoelectricity.", "For comparison, the crystal was relaxed again and calculated wholly in PBEsol, with a U of 3.5 eV on Fe. Its volume there is 2.0% larger. Its gap on the k-mesh is then 3.25 eV. That gives a mean electronic permittivity of 2.20 and a static one of 7.03, with the lowest vibration at 63 cm⁻¹. That relaxation, and any run in PBEsol with phonons or Berry phases, count in this record's times, but not in its values.", "The remaining notes are on the crystal's structure and ground state.", "The magnetic order is undecided, since the lowest states are too close to rank with confidence.", "The gap depends on the order: in r²SCAN+U and on the same k-points, another state, with a net moment of 2.5 μB per formula unit, has a gap that is 0.09 eV narrower."]}, "run_times": {"this_property": ["r²SCAN+U finite-difference Γ-point phonons with their ground state (80 atoms, 3×3×3 k-mesh, spin-polarised): 1.9 h on 16 vCPUs (Intel Xeon).", "r²SCAN+U single point with Berry-phase polarisation, 32 runs (80 atoms, 3×3×3 k-mesh, spin-polarised): 50 s to 5.6 min each on 16 vCPUs, summing to 78 min.", "HSE06 single point (80 atoms, 2×2×2 k-mesh, spin-polarised): 4.3 min on 16 vCPUs (Intel Xeon).", "HSE06 DFPT permittivity and Born charges with their ground state (80 atoms, 2×2×2 k-mesh, further k-points of its own for the field's response, spin-polarised): 25 min on 32 vCPUs (Intel Xeon).", "PBEsol+U single point, 2 runs (80 atoms, spin-polarised): 18 s (3×3×3 k-mesh) and 36 s (4×4×4 k-mesh) on 16 vCPUs (AMD EPYC).", "PBEsol+U relaxation (80 atoms, 3×3×3 k-mesh, spin-polarised, 5 steps): 40 s on 16 vCPUs (AMD EPYC).", "PBEsol+U single point with band energies, 2 runs (80 atoms, 4×4×4 k-mesh, spin-polarised): 55 s (bands at 14 k-points) and 58 s (bands at 13 k-points) on 16 vCPUs (AMD EPYC).", "PBEsol+U DFPT Γ-point phonons, permittivity and Born charges with their ground state (80 atoms, 3×3×3 k-mesh, further k-points of its own for the field's response, spin-polarised): 75 min on 16 vCPUs (Intel Xeon).", "Together these used 87 vCPU-hours."]}}